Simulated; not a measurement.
{"title": "A matched pair for the selective deposition of HfO₂: Hf(MeCp)₂Me₂, with no inhibitor, on Cu(111) and on TiO₂", "precursor": "Hf(MeCp)₂Me₂ [dimethylbis(methylcyclopentadienyl)hafnium]", "series": ["Selective deposition: each precursor, with no inhibitor, on two surfaces. The first is bare Cu(111), and the second is amorphous TiO₂ with 4.1 OH per nm²", "Selective deposition: Hf(MeCp)₂Me₂ [dimethylbis(methylcyclopentadienyl)hafnium], with no inhibitor, on two surfaces. The first is bare Cu(111), and the second is each member in turn"], "method": "Plane-wave PAW DFT, on periodic slabs. Learned potentials quenched any glass and proposed the poses and paths, and r²SCAN+rVV10 refined the lowest, so it gives the structures, bond lengths and charges. The other functionals' energies are single points on those structures, with hybrids only where the slab has a gap. A lower pose or path may exist, and only a few sorts of first reaction were searched.", "known_errors": "Such calculations failed our test of whether they predict a measured selectivity. A kinetic rule, which we fixed beforehand, turned their energies into a call of growth on one surface, on the other, or with no selectivity. It was right for 22 of 50 published cases (44%), where always saying “no selectivity” is right for 25. Of the 25 selective cases it got 6 and had 3 backwards, and it called 9 of the other 25 selective. Where all the functionals agreed it was right for 19 of 38. On 24 further cases it got 11, as does that same guess. This tests the slabs, the energies and that rule together, and says nothing of any one energy's accuracy. The simpler comparisons of rates that are given here weren't tested themselves, and neither they nor the methods' agreement should be read as a forecast of whether or where a film grows. Each surface is one small, ideal patch, which is taken to stay as it is. A rate is that of the most reactive site that was found, however scarce, so a face with few such sites can seem as reactive as one with many. Steps, grain boundaries, dirt, later reactions, the precursor's decomposition in the gas and the growth of nuclei are left out, so a ratio of first steps' rates isn't a film's selectivity. This method's transition states missed our check against measurements: r²SCAN+rVV10 put 18 of 19, mostly of small molecules on silicon and metals, lower against the gas than experiments do, and was off by 0.38 eV on average (76% of their mean size, or 3.7 decades in a rate at 250 °C), and rev-vdW-DF2 by 0.30 eV (59%). A second check judged r²SCAN+rVV10's mean errors by pass marks that we fixed beforehand. Its measurements are mostly of small molecules, and its desorptions mostly of weakly bound ones, near 200 K. The 55 free-energy barriers to desorption from metals were 22% off, mostly too high, which passes, but is no better than guessing one value for all (rev-vdW-DF2 was 30% off, mostly too low, and misses). Without Au and Ag r²SCAN+rVV10's error is 32%, which would miss. The 31 on bare oxides and graphite were 18% off, which passes (rev-vdW-DF2 was 29% off, and misses). The 20 prefactors of desorption were 1.5 decades off, mostly too high, which only just passes, but is no better than guessing one value for all. The 16 free-energy barriers to a first reaction on metals were 26% off, mostly too low, which misses (rev-vdW-DF2 was 26% off, mostly too low, and misses). The 14 free-energy barriers to a layer's decomposition on metals were 51% off, mostly too high, which misses, and is no better than guessing one value for all (rev-vdW-DF2 was 50% off, and misses). The worst was four times too high, in a perfect layer that left its fragments no free site, and 3 more layers gave no value. The 10 chances that a precursor reacts at a collision were 4.2 decades off, too high in 8, which misses, and is no better than guessing one value for all (rev-vdW-DF2 was 4.0 decades off, too high in 8, and misses). About half of those references are our estimates from the dose that saturates a face, whereas the calculation is for its best site. The 12 chances that H₂ or CH₄ reacts at a collision with a metal were 1.6 decades off, too high in 12, which passes (rev-vdW-DF2 was 1.0 decades off, too high in 10, and passes). The 43 full layers' densities were 27% off, which misses. On metals the outcome was right for 42 of 43 molecules that react on heating, and 18 of 27 that leave whole, which misses. Another 5 of its slowest cases hadn't ended. No rate was checked for a precursor of Mo, Ru or Hf, on a native oxide, or for any precursor on a layer.", "definitions": "Energies are electronic ones, in eV, with no zero-point term. A binding energy, a top and a reaction energy count from the surface and the molecule apart, and are negative where they lie lower. A reaction's top is its highest saddle, or what stands in for one, and its products may lie higher still. Its barrier is that top above the whole molecule's bound state, as it's given. No barrier was searched between that state and the gas or a path's start, so the desorption barrier is taken as the binding's size. A reaction's values are those of the site where its path was followed, and its product may lie lower at another. A table of the fastest reaction's rates takes each method's own fastest at each temperature. A star marks what is bound to the surface, and ·H a molecule or ligand that has taken up a hydrogen.", "rates": {"about": "Rates are by transition-state theory, from each named method's energies on r²SCAN+rVV10's structures, with a value for each temperature. The spread is the range of the methods' logarithms. rev-vdW-DF2 and optB88-vdW are close kin, so their agreement shows little. Gases are ideal, with their translation, rigid rotation, symmetry number and spin. Calculated vibrations are r²SCAN+rVV10's harmonic ones, of the whole molecule and of the surface's light atoms that it engages. A small imaginary one counts as real, and any under 50 cm⁻¹ is raised to that. Estimated vibrations come from a rule of ours, which turns a gas's rigid motions into soft vibrations and is fitted to calculated ones, so their prefactors are only typical ones. On 919 calculated states, most of them outside that fit, it misses the free energy's thermal part by 12% on average (about 13-fold in a rate at 280 °C), and by far more with bulky ligands, so it's shifted to match a like calculated state where there is one. Every site is taken to cover 0.2 nm², to match the calculated one, to ignore its neighbours and to trap each molecule that strikes it while it's empty. Desorption follows from that by detailed balance. “At once” marks a constant over kT/h, about 10¹³ s⁻¹, where this theory fails and no spread is given. A reaction's rate is how fast an unreacted site is converted for good, if that were its only reaction. A product can fall back until its by-product leaves, or until a further step uses it up, which is assumed to take a second. Only the time that a site spends unreacted is counted, so a rate can exceed that step's. An H atom that splits off an arriving molecule on a metal is assumed not to return. The rate includes the wait for a molecule, so it can't exceed the collisions, and methods that all reach that limit may still differ on the barrier. Tunnelling, other conformers and a weakly bound molecule's free gliding are left out, so the spread isn't the whole error. These are single steps on an ideal face, and not rates of growth.", "celsius": [150, 250, 350], "pressures_Pa": {"precursor": 10}}, "surfaces": {"Cu(111)": {"is": "bare Cu(111)", "work_function_eV": {"r²SCAN+rVV10": 4.94}}, "TiO₂": {"is": "amorphous TiO₂ with 4.1 OH per nm²", "note": "This is one patch of 1.5 nm² of one glass, whose sites differ from each other and from other patches'. It has a hollow about 5 Å deep.", "slab's_band_edges_from_the_vacuum_eV": {"r²SCAN+rVV10": {"highest_filled": -7.82, "lowest_empty": -4.6}, "HSE06-D3(BJ)": {"highest_filled": -8.55, "lowest_empty": -4.15}}}}, "precursor_on_the_clean_surfaces": {"Cu(111)": {"cell": "1.48 nm², 108 atoms before the gas, 3×3 k-points and 510 eV", "whole_molecule": {"shortest_distances_Å": {"its H to the face's Cu": 2.05}, "bader_charge_of_the_bound_molecule_e": 0.04, "binding_energy_eV": {"r²SCAN+rVV10": -1.14, "rev-vdW-DF2": -0.84, "optB88-vdW": -1.02, "spread": "0.30 eV (26%)"}, "vibrations": "calculated", "desorption": {"log10_prefactor_per_second_at_250_C": 17.0, "log10_rate_constant_per_second": {"r²SCAN+rVV10": [4.0, 6.5, 8.2], "rev-vdW-DF2": [7.6, 9.4, 10.6], "optB88-vdW": [5.4, 7.7, 9.1], "spread": [3.6, 2.9, 2.4]}}}, "fastest_reaction_by_r²SCAN+rVV10_at_250_C": {"equation": "Hf(MeCp)₂Me₂ → C₁₄H₁₉Hf* + H*, by C–H scission", "doubts": ["Some of these results are doubtful; see the notes after them."], "sort": "scission of one of its C–H bonds", "lengths_at_its_top_Å": {"C–H, parting": 1.65}, "bader_charge_of_the_gas's_atoms_at_its_end_e": -0.73, "barrier_eV": {"r²SCAN+rVV10": 1.26, "rev-vdW-DF2": 1.38, "optB88-vdW": 1.51, "spread": "0.25 eV (20%)"}, "vibrations": "calculated", "log10_prefactor_per_second_at_250_C": 12.7, "notes_on_the_results": {"doubts": ["By r²SCAN+rVV10 at 250 °C its H could return within a second, so its rate holds only if that H is carried off.", "Its reaction energy is that of a lower form of the product, to which no way was calculated."]}}, "log10_rate_of_the_fastest_reaction_per_site_per_second": {"r²SCAN+rVV10": [-0.9, -0.5, -0.5], "rev-vdW-DF2": [-5.5, -4.6, -3.9], "optB88-vdW": [-5.0, -4.1, -3.5], "spread": [4.6, 4.1, 3.4]}, "other_reactions": [{"equation": "Hf(MeCp)₂Me₂ → Hf(MeCp)₂Me* + Me*", "notes_on_the_results": {"doubts": ["At 250 °C its product mostly falls back."]}}, {"equation": "Hf(MeCp)₂Me₂ → Hf(MeCp)Me₂* + MeCp*", "doubts": ["Some of these results are doubtful; see the notes after them."], "notes_on_the_results": {"doubts": ["Its saddle is very loose, or another motion's.", "Its reaction energy is that of a lower form of the product, to which no way was calculated."]}}]}}, "comparison": {"about": "These are calculated steps on ideal slabs, and no forecast of whether or where a film grows, even where the methods agree. A rule that we built on such steps called 22 of 50 published cases of selective deposition rightly (44%), where always saying “no selectivity” gets 25. What follows comes from the same states as the rates above. The precursor's uptake is how often an empty site gains it for at least a second. Where the bound molecule stays that long, every collision is assumed to count, less any that a calculated saddle before that state turns back. Otherwise it's the collisions times the chance of its likeliest reaction that leaves its central atom there. It has a range where a product can fall back or carry that atom off, or where the whole molecule, if it ignored its neighbours, would fill most sites but leaves within a second, as the further step that uses that state up takes a second or no time. Where r²SCAN+rVV10 has a by-product leave within that second, its calculated exit is the further step, and gives no range.", "log10_of_the_precursor's_uptake_on_Cu(111)_over_that_on_TiO₂": {"r²SCAN+rVV10": ["-4.6 to 0.0", "-4.6 to -2.1", "-4.4 to -2.6"], "rev-vdW-DF2": ["-9.7 to -6.5", "-8.6 to -6.4", "-7.3 to -5.8"], "optB88-vdW": ["-9.1 to -5.6", "-8.2 to -5.7", "-7.5 to -5.8"], "spread": [6.5, 4.3, 3.2]}, "at_250_C": "By r²SCAN+rVV10, on Cu(111) the precursor is taken up by reacting (Hf(MeCp)₂Me₂ → C₁₄H₁₉Hf* + H*, by C–H scission), at about 10^0 s⁻¹, or at about 10^2 s⁻¹ if the product of another path (Hf(MeCp)₂Me₂ → Hf(MeCp)₂Me* + Me*), which can fall back, is used up at once. On Cu(111) that holds only if the H that it loses doesn't return. On TiO₂ the precursor is taken up by reacting (O–H* + Hf(MeCp)₂Me₂ → O–Hf(MeCp)₂Me* + CH₄), at about 10^4 s⁻¹. Its calculated uptake is at least tenfold faster on TiO₂ by all 3 methods."}, "run_times": {"about": "Measured hours of all the calculations that this pair draws on, most of which other records share. A card is a GPU.", "programs": ["dft", "dft", "PET-MAD-S 1.6.0", "dft-python", "simple-dftd3 1.7"], "r²SCAN+rVV10": {"core_hours": 2423.35}, "rev-vdW-DF2": {"core_hours": 136.81}, "optB88-vdW": {"core_hours": 125.13}, "HSE06-D3(BJ)": {"core_hours": 89.85, "card_hours": 0.01}, "ωB97M-V": {"core_hours": 116.37, "card_hours": 0.02}, "searches, and other runs": {"core_hours": 485.53, "card_hours": 0.17}}}